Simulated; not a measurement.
{"formula": "TlYBr4", "space_group": "C2/m", "property": "spin–orbit splittings at the band edges", "method": {"name": "r²SCAN with spin–orbit coupling", "program": "dft", "known_error": "In our tests on 11 semiconductors with no atom heavier than tellurium, r²SCAN's split-off energies were typically 5% under the measured ones (in Carrier and Wei, arXiv:cond-mat/0403409), while its gaps are usually too narrow, and its spin splittings have had only one test against measurement (Sakano et al., arXiv:1205.3005)."}, "notes": ["The bands, and so the gap, were made self-consistent with spin–orbit coupling, with no atom moved.", "The crystal has an inversion, which with time reversal keeps every level twofold, so no band's spins are split.", "Coordinates of k are in the reciprocal axes of the conventional cell.", "The remaining notes are on the crystal's structure and ground state.", "The gap of a halide in r²SCAN+rVV10 is typically 25 to 35% too narrow, by our tests."], "structure": {"cell": {"a": 12.388, "b": 4.206, "c": 8.294, "beta": 105.35}, "sites": [["Tl", "2a", 0, 0, 0], ["Y", "2d", 0, 0.5, 0.5], ["Br", "4i", 0.1255, 0, 0.4083], ["Br", "4i", 0.3625, 0, 0.1798]], "relaxed_in": "r²SCAN+rVV10", "starting_structure": "a calculated one from the Alexandria database"}, "values": {"r²SCAN_gap_without_the_coupling_eV": 2.98, "r²SCAN_gap_with_the_coupling_eV": 2.93, "valence_top_at": "zone-boundary point k = (0, 0, 0.5)", "conduction_bottom_at": "zone-boundary point k = (1, 0, −0.5)", "valence_spin_splitting_meV": 0, "valence_spin_splitting_coefficient_α_eV_Å": 0, "conduction_spin_splitting_meV": 0, "conduction_spin_splitting_coefficient_α_eV_Å": 0}, "ground_state": {"method": "r²SCAN+rVV10", "program": "dft", "energy_above_hull_meV_per_atom": 57, "magnetic_order": "none"}, "notes_on_the_results": {"notes": ["Without the coupling, neither edge is a threefold level that lies clear of the other bands, so no split-off energy is given."]}, "run_times": {"this_property": ["r²SCAN single point, 2 runs (6 atoms): 9 s (60 k-points) and 15 s (200 k-points) on 4 vCPUs (Intel Xeon).", "r²SCAN single point with band energies, 2 runs (6 atoms, 60 k-points): 15 s (bands at 103 k-points) and 16 s (bands at 38 k-points) on 4 vCPUs (Intel Xeon).", "r²SCAN+SOC single point with band energies (6 atoms, 60 k-points, with a search for the band edges over many further k-points): 9 s on 16 vCPUs (Intel Xeon).", "Together these used 6.1 vCPU-minutes."]}}